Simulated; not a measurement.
{"material": "amorphous B₅₅C₂₄H₁₄N₇ at 2.151 g/cm³", "family": "covalent amorphous films", "design": {"base": "B", "second": "H", "second_percent": 14, "third": "N", "third_percent": 7, "fourth": "C", "fourth_percent": 24, "packing": 81}, "nominal_atomic_percent": {"B": 55.0, "C": 24.0, "H": 14.0, "N": 7.0}, "method": "One cell of this glass, which learned potentials quenched from the melt and DFT then relaxed. One cell's values scatter about the glass's. Springs hindered gas molecules from forming while it was hot, and where there is Si they also hinder any O from bonding to C or H. The density is an input. So fast a quench leaves far more dangling bonds than a real film has, and the composition may really crystallise or unmix. VASP then calculated the cells in r²SCAN+rVV10 at one k-point, without spin. A cell counts as relaxed if no force is over 0.15 eV/Å. A learned potential proposes how the ions follow a strain or a field, and directions in which it slides are pinned. That can leave one cell's modulus a fifth too high. The moduli are Voigt's averages, an upper bound. Neighbours are counted within 0.4 Å of the sum of their covalent radii but not across four-membered rings, and their means are over the atoms other than hydrogen. The mean bond length averages each kind of bond's median, and leaves out bonds to hydrogen. The formation energy is from the elements' crystals and molecules, whose runs had their own cutoff and k-meshes, with no correction. The electrons' responses are plain r²SCAN's. The spectrum is of independent electrons on a finer mesh, with the empty bands raised by HSE06's shift. The index is at 633 nm, from ε∞ in a finite field, with that spectrum's dispersion. A defect's absorption can pull a cell's index below √ε∞.", "check_against_measurements": {"summary": "Against measurements on deposited films, at their measured densities, this method's mean error, and its root-mean-square error in a change, were: Young's modulus 15% high and 31% (9 cases, and 4 with no value); index 31% high and 76% (10 cases, and 7 with no value); dielectric constant κ 4% low and 23% (13 cases, and 1 with no value). Over amorphous materials of all sorts, they were 1% high and 2% for 50 bond lengths, and 1% high and 13% for 53 coordination numbers. The index did no better than predicting no change. No formation energy or thermal conductivity was compared.", "properties": {"Young's modulus": {"bar": "missed, with an error in a change of 31%, against a bar of 22% and 143% for predicting no change", "least_change_taken_as_resolved": "37%"}, "dielectric constant κ": {"bar": "missed, with an error in a change of 23%, against a bar of 15% and 40% for predicting no change", "least_change_taken_as_resolved": "27%"}, "mean bond length": {"bar": "missed, with an error in a change of 2.7% among films, against a bar of 2% and 22% for predicting no change", "least_change_taken_as_resolved": "4%"}, "mean coordination number": {"bar": "missed, with an error in a change of 13% (15% among films), against a bar of 10% and 69% for predicting no change", "least_change_taken_as_resolved": "17%"}}, "failed": {"refractive index": "an error in a change of 76%, against a bar of 3.5% and 18% for predicting no change"}}, "atoms_in_the_cell": {"B": 62, "C": 27, "H": 16, "N": 8}, "density_g_per_cm3": 2.151, "youngs_modulus_gpa": 234.424, "mean_coordination": 4.196, "mean_bond_length_angstrom": 1.658, "formation_energy_ev_per_atom": 0.095, "pressure_gpa": -0.534, "bulk_modulus_gpa": 147.452, "shear_modulus_gpa": 94.906, "hse06_gap_between_levels_at_gamma_ev": 1.041, "failures": ["It gave no response to a field. Its ε∞ was very uneven or far too large, as a level in the gap can make it, and is left out."], "structure_from_the_learned_potential": {"cubic_cell_side_angstrom": 9.534, "positions_angstrom": {"B": [[8.325, 7.663, 5.743], [5.013, 7.322, 2.57], [3.429, 0.13, 6.826], [3.082, 5.76, 7.133], [3.129, 3.715, 8.962], [2.008, 8.641, 7.05], [1.462, 4.129, 5.363], [3.105, 9.334, 0.999], [1.547, 8.468, 8.729], [0.179, 5.992, 6.482], [8.18, 8.85, 8.214], [3.723, 8.165, 3.463], [2.528, 2.144, 6.725], [9.22, 2.785, 4.763], [8.635, 1.623, 8.598], [3.576, 6.233, 5.569], [3.489, 3.392, 2.999], [3.671, 4.487, 6.022], [7.809, 7.668, 2.804], [0.47, 3.992, 9.42], [4.293, 1.177, 1.93], [8.212, 9.41, 2.009], [3.778, 6.726, 0.313], [6.906, 0.209, 0.844], [1.7, 1.62, 8.983], [9.292, 6.553, 9.395], [0.554, 9.002, 6.19], [7.94, 0.752, 5.967], [4.101, 1.482, 7.884], [8.423, 1.316, 3.138], [1.63, 6.676, 7.339], [0.687, 8.363, 4.356], [5.536, 8.023, 4.184], [1.897, 0.677, 6.135], [7.389, 4.885, 0.283], [4.168, 7.801, 5.175], [6.773, 1.46, 7.957], [0.015, 4.663, 1.932], [4.079, 5.694, 8.505], [7.665, 5.014, 5.802], [7.715, 9.27, 3.684], [7.527, 8.104, 1.034], [5.106, 9.478, 3.044], [2.087, 4.255, 1.56], [0.796, 0.552, 4.792], [4.99, 5.431, 0.481], [2.279, 1.222, 4.046], [1.241, 0.203, 3.147], [4.793, 6.369, 6.898], [1.121, 3.26, 3.746], [3.899, 6.129, 1.915], [9.444, 7.033, 3.118], [6.47, 6.912, 1.717], [5.513, 8.439, 1.069], [0.411, 2.036, 1.381], [1.416, 7.513, 5.835], [2.328, 5.943, 9.057], [5.668, 3.405, 8.576], [2.562, 5.703, 3.835], [3.392, 9.155, 8.579], [3.184, 0.141, 2.797], [2.644, 7.278, 4.538]], "C": [[8.895, 1.256, 4.73], [1.162, 6.989, 8.902], [8.701, 3.892, 5.715], [8.962, 5.044, 0.457], [1.248, 4.977, 4.094], [6.25, 9.439, 4.223], [8.635, 7.994, 4.204], [6.382, 6.922, 3.35], [8.134, 7.6, 9.181], [1.93, 4.487, 0.02], [2.847, 2.372, 8.267], [0.884, 3.335, 2.157], [7.516, 0.605, 8.989], [2.03, 0.183, 9.466], [5.098, 5.08, 6.075], [0.085, 0.714, 2.121], [4.546, 4.245, 9.156], [8.522, 8.923, 6.666], [2.789, 3.254, 5.594], [0.37, 4.415, 6.443], [0.058, 5.488, 3.329], [4.088, 8.277, 0.222], [5.585, 0.466, 1.549], [7.424, 2.526, 2.763], [2.732, 2.679, 4.178], [3.202, 4.934, 2.572], [6.353, 0.75, 5.477]], "H": [[4.701, 3.138, 1.363], [6.203, 3.762, 5.099], [5.689, 0.361, 6.239], [4.152, 8.919, 5.96], [7.272, 2.63, 1.689], [8.144, 2.781, 6.69], [7.299, 7.045, 8.713], [6.013, 1.775, 5.299], [6.435, 2.348, 3.184], [8.682, 5.105, 3.821], [7.777, 3.633, 8.279], [6.483, 5.929, 3.765], [7.751, 3.498, 3.14], [5.503, 7.272, 7.217], [0.622, 3.911, 7.391], [0.536, 7.522, 2.224]], "N": [[4.184, 2.608, 2.054], [6.356, 5.662, 0.929], [8.316, 6.272, 6.196], [8.034, 1.9, 7.251], [5.452, 2.063, 7.988], [6.273, 4.67, 5.552], [0.286, 2.333, 9.337], [6.99, 3.929, 8.819]]}}, "structure_relaxed_by_dft": {"cubic_cell_side_angstrom": 9.534, "positions_angstrom": {"B": [[8.245, 7.7, 5.728], [5.028, 7.393, 2.55], [3.432, 0.14, 6.825], [3.109, 5.832, 7.114], [3.115, 3.741, 8.931], [2.011, 8.619, 6.96], [1.474, 4.243, 5.578], [3.003, 9.21, 1.001], [1.508, 8.382, 8.604], [0.171, 6.102, 6.564], [8.14, 8.835, 8.2], [3.645, 8.034, 3.396], [2.471, 2.118, 6.743], [8.933, 2.808, 5.07], [8.582, 1.589, 8.609], [3.704, 6.106, 5.539], [3.585, 3.409, 2.997], [3.692, 4.436, 6.033], [7.757, 7.539, 2.836], [0.443, 3.952, 9.428], [4.306, 1.159, 1.967], [8.285, 9.435, 2.042], [3.727, 6.715, 0.292], [6.863, 0.205, 0.855], [1.687, 1.562, 8.939], [9.236, 6.513, 9.367], [0.499, 8.999, 6.119], [7.889, 0.806, 5.994], [4.076, 1.52, 7.81], [8.423, 1.308, 3.11], [1.7, 6.806, 7.265], [0.567, 8.416, 4.342], [5.555, 7.975, 4.25], [1.805, 0.671, 6.237], [7.375, 4.883, 0.268], [4.202, 7.719, 5.2], [6.741, 1.451, 7.984], [9.521, 4.678, 1.94], [4.011, 5.67, 8.467], [7.684, 5.056, 5.85], [7.654, 9.255, 3.634], [7.605, 8.121, 1.098], [5.092, 9.328, 2.984], [2.124, 4.245, 1.57], [0.792, 0.63, 4.777], [4.983, 5.458, 0.419], [2.286, 1.237, 3.963], [1.25, 0.129, 3.117], [4.827, 6.356, 6.869], [1.455, 3.393, 3.505], [3.851, 6.148, 1.847], [9.447, 7.011, 3.138], [6.447, 6.919, 1.672], [5.459, 8.411, 1.068], [0.44, 2.028, 1.324], [1.426, 7.538, 5.715], [2.271, 5.955, 9.225], [5.654, 3.404, 8.559], [2.55, 5.606, 3.81], [3.39, 9.126, 8.536], [3.118, 0.085, 2.718], [2.701, 7.15, 4.543]], "C": [[8.896, 1.395, 4.693], [1.089, 6.915, 8.818], [8.742, 3.954, 5.898], [8.939, 5.025, 0.469], [1.236, 4.798, 4.136], [6.236, 9.391, 4.219], [8.569, 8.028, 4.188], [6.34, 6.869, 3.346], [8.135, 7.615, 9.199], [1.908, 4.468, 0.062], [2.832, 2.368, 8.302], [0.883, 3.309, 2.108], [7.457, 0.579, 9.016], [2.03, 0.094, 9.381], [5.104, 5.041, 6.043], [0.133, 0.736, 2.111], [4.542, 4.256, 9.131], [8.468, 8.948, 6.649], [2.716, 3.237, 5.628], [0.425, 4.553, 6.632], [0.057, 5.453, 3.35], [4.114, 8.302, 0.179], [5.587, 0.457, 1.559], [7.449, 2.516, 2.677], [2.759, 2.678, 4.162], [3.269, 4.928, 2.573], [6.319, 0.769, 5.45]], "H": [[4.787, 3.079, 1.354], [6.3, 3.708, 5.148], [5.659, 0.374, 6.228], [4.134, 8.864, 5.96], [7.28, 2.644, 1.604], [8.146, 2.805, 6.777], [7.236, 7.1, 8.796], [5.928, 1.78, 5.252], [6.461, 2.366, 3.119], [8.659, 5.131, 3.852], [7.767, 3.625, 8.263], [6.331, 5.844, 3.706], [7.816, 3.477, 3.058], [5.576, 7.241, 7.175], [0.618, 4.105, 7.623], [0.434, 7.51, 2.169]], "N": [[4.251, 2.582, 2.065], [6.34, 5.692, 0.865], [8.305, 6.34, 6.219], [7.988, 1.854, 7.257], [5.432, 2.064, 7.979], [6.327, 4.652, 5.521], [0.246, 2.306, 9.318], [6.978, 3.923, 8.805]]}}, "run_times": ["melt and quenches on learned NEPs in LAMMPS, and an anneal on PET-MAD-S 1.6, 6 runs (108 to 113 atoms): 3,643 to 7,001 s each on 4 vCPUs (AMD EPYC, Intel Xeon).", "r²SCAN+rVV10 relaxation in VASP, 6 runs (108 to 113 atoms): 521 to 847 s each on 16 vCPUs (AMD EPYC, Intel Xeon).", "r²SCAN response to a field in VASP, 4 runs (111 to 113 atoms): 795 to 1,483 s each on 16 vCPUs (AMD EPYC).", "r²SCAN+rVV10 force constants in VASP, 4 runs (111 to 113 atoms): 368 to 1,148 s each on 16 vCPUs (AMD EPYC, Intel Xeon).", "r²SCAN+rVV10 elastic constants in VASP, 5 runs (108 to 113 atoms): 544 to 1,010 s each on 16 vCPUs (AMD EPYC, Intel Xeon).", "HSE06 levels in VASP, 4 runs (111 to 113 atoms): 43 to 89 s each on 16 vCPUs (AMD EPYC, Intel Xeon).", "r²SCAN optical spectrum in VASP, 4 runs (111 to 113 atoms): 245 to 339 s each on 16 vCPUs (AMD EPYC).", "r²SCAN+rVV10 elastic constants in VASP, with no result: 497 s on 16 vCPUs (AMD EPYC)."]}